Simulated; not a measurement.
{"formula": "Na2AmAtO6", "space_group": "R-3", "property": "magnetic ground state among collinear orders", "method": {"name": "r²SCAN", "program": "dft", "known_error": "On compounds of Ce, Yb and the actinides in our tests, it told rightly whether a magnet has a net moment or is an antiferromagnet in 29 of 41, and gave moments to 30 of 43 that have no magnetic order."}, "notes": ["The moments are spins alone, and a site's is that within a sphere whose radius is about 0.4 of its atom's shortest bond.", "The values with spin–orbit coupling rest on a further run, with no atom moved and the spins started along c. All the others leave it out.", "Nearly all the compounds of Am and At from which the hull is built are copies of like elements' compounds, so a missing competing phase is likelier than usual.", "Spin–orbit coupling, left out unless a result names it, is strong in At. In our r²SCAN tests it raised four astatides' formation energies by 0.2 eV per At atom, lowered KAtF₄'s by as much, and narrowed the astatides' gaps by up to 0.9 eV.", "A partly filled 5f shell has several states in r²SCAN, and a calculation can end in one that is up to 0.1 eV per atom above the lowest, with another gap and another ranking of the magnetic orders. In our tests against measurement, r²SCAN bound trivalent americium too weakly, by about 0.8 eV for each Am atom, and tetravalent by 0.4. So it can make americium divalent where it really isn't.", "The moments on americium are the spins alone, without the orbital moment, which opposes the spin and is usually as large or larger. The real moments on americium, and their order, may be quite different, or they may vanish.", "The fillings of the 5f orbitals in these states weren't compared, so some of the difference between them may not be a coupling of the spins.", "r²SCAN puts the filled 5f levels of americium too high and the empty ones too low, so the real gap may be much wider than r²SCAN's, as it was by 1.5 to 2 eV in our tests of three dioxides.", "With spin–orbit coupling a gap in r²SCAN is usually too narrow, so it needn't be nearer the real one than the gap without."], "caution": "Some of these results are doubtful; see the notes after them.", "values": {"magnetic_order": "antiferromagnetic", "kind_of_order_is_decided_in_this_method": true, "net_moment_μB_per_formula_unit": 0.0, "site_moments_μB": {"Am": [4.14, -4.14], "O": [0.06, -0.06]}, "with_spin_orbit": {"sizes_of_spin_moments_μB": {"Am": 3.89}}, "without_it_on_the_same_k_points": {"sizes_of_spin_moments_μB": {"Am": 4.14}}, "list_of_orders": [{"order": "the ground state's order (spins opposed in 2/3 of the Am–Am pairs at 5.78 Å and 1/3 at 5.87 Å)", "energy_meV_per_magnetic_atom": -35}, {"order": "spins opposed in none of the Am–Am pairs at 5.78 Å and all at 5.87 Å", "energy_meV_per_magnetic_atom": -23}, {"order": "spins opposed in 2/3 of the Am–Am pairs at 5.78 Å and 2/3 at 5.87 Å", "energy_meV_per_magnetic_atom": -11.7}, {"order": "parallel spins", "energy_meV_per_magnetic_atom": 0}]}, "structure": {"cell": {"a": 5.782, "c": 14.486}, "sites": [["Na", "6c", 0, 0, 0.2402], ["Am", "3a", 0, 0, 0], ["At", "3b", 0, 0, 0.5], ["O", "18f", -0.0019, 0.4038, 0.2482]], "relaxed_in": "r²SCAN", "starting_structure": "a guess, made by putting other elements into another crystal's structure, with its cell estimated from like compounds, by learned potentials and a fit to DFT's volumes"}, "ground_state": {"method": "r²SCAN", "program": "dft", "energy_above_hull_meV_per_atom": 46}, "notes_on_the_results": {"notes": ["By their coarse meshes of k-points, the list's energies can be several meV off.", "Spins are opposed in 2/3 of the Am–Am pairs at 5.78 Å and in 1/3 at 5.87 Å. The spins form alternating (101) layers, 4.7 Å apart.", "This is the lowest state found from four collinear starts. The list's distances and energies, per Am, are from rougher runs with fewer k-points, on the structure relaxed from parallel spins. With the two compared states relaxed and with the full k-points, this state lies 39 meV per Am below parallel spins."]}}